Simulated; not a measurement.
{"formula": "Y2Pd4SnGe3", "space_group": "P-4m2", "property": "orbital make-up of the electronic states", "method": {"name": "r²SCAN, with Löwdin's projections of the states", "program": "our DFT code", "known_error": "In our tests on 61 crystals, our DFT code and VASP agreed within 0.05 eV on a centre and 1 point on a share nine times in ten, but another choice of orbitals often changes a share by 10 to 60% of itself, and typically moves a centre by 0.1 eV, or by 0.3 for an early metal's d and 0.7 for a metal's p."}, "notes": ["Our DFT code projects the states on free atoms' orbitals, made orthogonal by Löwdin's method, and our own script averages over energy, so counts and shares are approximate.", "A shell's centre is the mean energy of the middle 80% of its filled states, over all its element's atoms, and its marks are the means around their 10% and 90% points. Its count includes its share of the bonds, so a formally empty shell has one too.", "Energies are from the Fermi level, and states are counted down to −12 eV, or −17 for Y 4d, Sn 5s, Sn 5p, Ge 4s and Ge 4p. A shell may have gaps between its marks, so its centre is a mean and needn't be a level. Weight in a distant band can pull a mark far out, and the centre too.", "Densities of states are of both spins, and are converged to about 5%, except beside narrow peaks and in dips. Those at the Fermi level are averaged over about 0.1 eV, so beside a steep edge they take in its tail.", "The rest of the states lies in shells that aren't named, such as most elements' outer s, or in no orbital, as between the atoms. Most metals' empty p shells aren't projected on, so their neighbours' counts and shares take in part of that weight.", "The d shell of Y is wide enough to take in part of the neighbours' states, so its weight in the filled states and at the Fermi level can be too high.", "These states are calculated without spin–orbit coupling, which would split Sn 5p."], "structure": {"cell": {"a": 4.183, "c": 10.882}, "sites": [["Y", "2g", 0, 0.5, 0.2333], ["Pd", "1a", 0, 0, 0], ["Pd", "1b", 0.5, 0.5, 0], ["Pd", "2g", 0, 0.5, 0.6486], ["Sn", "1c", 0.5, 0.5, 0.5], ["Ge", "1d", 0, 0, 0.5], ["Ge", "2g", 0, 0.5, 0.8707]], "relaxed_in": "r²SCAN", "starting_structure": "a calculated one from the Alexandria database"}, "values": {"filled_shells": {"Y 4d": {"electrons_per_atom": 1.9, "centre_eV": -2.37, "lower_mark_eV": -7.2, "upper_mark_eV": -0.3}, "Pd 4d": {"electrons_per_atom": 9.3, "centre_eV": -3.69, "lower_mark_eV": -5.2, "upper_mark_eV": -2.0}, "Sn 5s": {"electrons_per_atom": 1.3, "centre_eV": -7.93, "lower_mark_eV": -11.0, "upper_mark_eV": -2.0}, "Sn 5p": {"electrons_per_atom": 2.7, "centre_eV": -3.7, "lower_mark_eV": -8.3, "upper_mark_eV": -0.7}, "Ge 4s": {"electrons_per_atom": 1.4, "centre_eV": -9.06, "lower_mark_eV": -10.6, "upper_mark_eV": -3.0}, "Ge 4p": {"electrons_per_atom": 2.9, "centre_eV": -3.4, "lower_mark_eV": -5.9, "upper_mark_eV": -0.6}}, "states_at_the_fermi_level_per_eV_per_atom": 0.52, "mean_states_per_eV_per_atom_in_ranges_from_the_fermi_level": {"−1.5 to 0 eV": 0.51, "−0.3 to 0 eV": 0.55, "0 to 0.3 eV": 0.47, "0 to 1.5 eV": 0.38}, "shares_at_the_fermi_level_percent": {"Y 4d": 30, "Ge 4p": 28, "Pd 4d": 25, "Sn 5p": 6, "Ge 4s": 3, "Sn 5s": 2, "the rest": 7}, "states_at_the_fermi_level_per_eV_per_atom_of_its_element": {"Y 4d": 0.78, "Pd 4d": 0.32, "Sn 5s": 0.086, "Sn 5p": 0.31, "Ge 4s": 0.055, "Ge 4p": 0.48}}, "ground_state": {"method": "r²SCAN", "program": "our DFT code", "energy_above_hull_meV_per_atom": 52, "magnetic_order": "none"}, "notes_on_the_results": {"notes": ["Within 1.5 eV of the Fermi level the density of states, per eV and atom and averaged over about 0.1 eV, is highest (0.60) at −1.00 eV. Within 1.5 eV of the Fermi level it is lowest (0.19) at the upper end of that range."]}, "run_times": {"this_property": ["Our DFT code, r²SCAN single point with density of states (10 atoms, 324 k-points, 1,536-point k-mesh for the density of states): 30 s on 16 vCPUs (AMD EPYC)."]}}